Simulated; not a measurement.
{"subject": "Diffusion of one Pd adatom at an A step (with a square microfacet) of Rh(111)", "series": ["Adatoms at an A step (with a square microfacet) of Rh(111), in which the adatom changes", "Pd adatoms at an A step (with a square microfacet) of metals' close-packed faces, in which the substrate's metal changes"], "substrate": "The cell has Rh₈₀ and one adatom, in 10.69 × 11.02 Å at 90°, and is 24.1 Å high. It was cut from the fcc crystal (a = 3.780 Å in PBEsol), with close-packed rows along x, and its lowest 40 atoms are held. The slab is the vicinal (3 2 2) face, whose straight steps have no kinks and lie only four or five rows apart. The clean slab was relaxed in each semilocal method, also from one random shake, which found nothing lower by over 0.02 eV. No other reconstruction was tried, whatever the real face does.", "method": {"PBEsol": "Plane-wave PAW in the DFT code, with a cutoff of 420 eV (the middle of a smooth one), 3 × 3 k-points centred on Γ, Gaussian smearing of 0.15 eV extrapolated to zero, and a dipole correction. Sites and saddles were run without spin, unless a test of each found a lower magnetic state. Each site and saddle is converged to 0.03 eV/Å on DFT's own forces, and each saddle's DFT curvature along its path is negative or nearly zero, unless a doubt says otherwise. Forces had an SCF tolerance of 1e-6 eV an atom, which is looser than the default. Each energy had the default, and the program's search for lower electronic states. In a magnetic slab that search keeps the order of the slab's moments.", "r²SCAN+rVV10": "Converged in the same way at its own lattice constant (+0.2%), with a cutoff of 450 eV. Its points began at PBEsol's, and it had no search of its own for other sites or paths.", "RPBE": "Converged in the same way at its own lattice constant (+1.9%), with a cutoff of 420 eV. Its points began at PBEsol's, and it had no search of its own for other sites or paths.", "search": "The learned potential PET-MAD-S v1.6.0, corrected to this case's 31 PBEsol points, proposed the structures. From 18 unlike places it found 5 sites and traced 5 paths between sites, and 3 exchanges with one surface atom, of which DFT followed the lowest if it came within about 0.6 eV of the hops. Every energy here is DFT's, but which sites a saddle joins, and the stability of each point in other directions, rest on that corrected potential.", "left_out": "The energies have no zero-point or thermal part, and no spin–orbit coupling. The cell is neutral, and the surface has no defects but those named."}, "known_errors": ["Against 5 measured barriers along steps, r²SCAN+rVV10's median error is 35% (0.27 eV), and against 10 measured Ehrlich–Schwoebel barriers it is 0.15 eV (120% of their mean size), with 0.68 eV the worst. PBEsol's are 39% and 136%, and RPBE's 30% and 98%. Always guessing the median measured value would err by 18% and 0.05 eV (44%), so both miss our marks. It was noticed afterwards that one measured descent probably counts from a trap at the step's brink. Counted so, r²SCAN+rVV10's median error falls to 0.10 eV (85%), which still misses. Real steps have kinks, at which descent can be easier. On flat faces, mostly of metals, r²SCAN+rVV10's barriers have a median error of 26% against 87 measurements, which misses our mark of 20%.", "Against 26 measured adsorption energies of metal atoms, nearly all on metals, r²SCAN+rVV10's median error is 26% (0.53 eV; always guessing the measured median gives 15%), and it binds too strongly in 21. That misses our mark of 10%.", "A harder search from other starts, begun on another potential, was made for 7 random cases of this sort (1 slower one had not ended, and may do worse). It changed none of 27 barriers by over 0.03 eV, and 1 more had a value in only one of the searches. Rearranged structures are only met by chance, and it met one over 0.1 eV below the usual search's lowest in none of those cases.", "In 4 random cases at steps, one more layer with a finer k-mesh and more vacuum changed barriers by a mean of 0.02 eV (4% of their mean size) and at most 0.05 eV, and adsorption energies by a mean of 0.01 eV (1% or less of their mean size) and at most 0.01 eV. It changed one case's Ehrlich–Schwoebel barriers by more, from +0.09 to -0.06 eV by a hop, and from -0.07 to -0.16 by exchange. Wider terraces weren't tried. "], "meanings": "An adsorption energy is from the clean slab and the free atom, and is negative where the atom binds. The terrace's hop runs along the step, between the first and second rows behind the edge's own. A barrier for descending counts from the lowest site at the brink, or from the terrace's if the brink has none. An Ehrlich–Schwoebel barrier is the descent's saddle less that of the terrace's hop. In an exchange the adatom takes the place of an atom of the edge, and pushes it out to the step's foot. Exchange on the terrace and along the foot isn't covered, though on some (100) faces it is the terrace's easier move.", "doubts": ["Some of these results are doubtful; see the notes after them."], "energies_eV": {"barrier for hopping on the terrace": {"PBEsol": 0.133, "r²SCAN+rVV10": 0.14, "RPBE": 0.113}, "barrier for hopping along the step's foot": {"PBEsol": 0.544, "r²SCAN+rVV10": 0.5, "RPBE": 0.436}, "barrier for descending by a hop": {"PBEsol": 0.6, "r²SCAN+rVV10": 0.581, "RPBE": 0.46}, "Ehrlich–Schwoebel barrier, by a hop": {"PBEsol": 0.49, "r²SCAN+rVV10": 0.499, "RPBE": 0.374}, "barrier for descending by exchange": {"PBEsol": 0.793, "r²SCAN+rVV10": 0.683, "RPBE": 0.745}, "Ehrlich–Schwoebel barrier, by exchange": {"PBEsol": 0.683, "r²SCAN+rVV10": 0.601, "RPBE": 0.659}, "energy at the step's foot, from the terrace": {"PBEsol": -0.962, "r²SCAN+rVV10": -0.928, "RPBE": -0.704}, "adsorption energy at the step's foot": {"PBEsol": -4.648, "r²SCAN+rVV10": -4.627, "RPBE": -3.371}}, "agreement_between_methods": ["The barrier for hopping along the step's foot spans 0.108 eV among these 3 methods, or 22% of their mean size.", "The adsorption energy at the step's foot spans 1.277 eV among these 3 methods, or 30% of their mean size.", "Of descent by a hop and descent by exchange, descent by a hop is lower in PBEsol, r²SCAN+rVV10 and RPBE.", "They agree on the sign of each energy that more than one of them gives."], "rates_per_second": {"about": "At 25, 100, 250 and 400 °C, for crossing one copy of that saddle from the site that its barrier counts from, by transition-state theory with no tunnelling or recrossing. Every method takes PBEsol's prefactors, which treat the adatom alone, on a held slab, as a quantum harmonic oscillator. The prefactors haven't been checked against measurements, and an error of 0.1 eV in a barrier changes a rate 49-fold at 25 °C and 5.6-fold at 400 °C.", "hopping on the terrace": {"prefactor": "1.7e12, 1.7e12, 1.7e12, 1.7e12 (from vibrations of 2.2, 2.2 and 5.2 THz at the site, and 2.9 and 5.2 THz across the saddle)", "note": "The barrier is under 3 kT from 250 °C in PBEsol and RPBE, and from 400 °C in r²SCAN+rVV10. The motion is then no longer by separate hops, and the rate is only a scale.", "PBEsol": "9.4e9, 2.6e10, 8.7e10, 1.7e11", "r²SCAN+rVV10": "7.1e9, 2.1e10, 7.4e10, 1.5e11", "RPBE": "2.0e10, 4.9e10, 1.4e11, 2.4e11", "fastest_over_slowest": "2.9, 2.3, 1.8, 1.6"}, "hopping along the step's foot": {"prefactor": "4.0e12, 4.0e12, 4.0e12, 4.0e12 (from vibrations of 2.9, 3.4 and 4.8 THz at the site, and 2.4 and 5.1 THz across the saddle)", "PBEsol": "2.6e3, 1.8e5, 2.3e7, 3.4e8", "r²SCAN+rVV10": "1.4e4, 7.1e5, 6.1e7, 7.2e8", "RPBE": "1.7e5, 5.2e6, 2.5e8, 2.2e9", "fastest_over_slowest": "67, 29, 11, 6.4"}, "descending by a hop": {"prefactor": "1.7e12, 1.7e12, 1.7e12, 1.7e12 (from vibrations of 2.1, 2.1 and 5.3 THz at the site, and 2.7 and 5.0 THz across the saddle)", "PBEsol": "1.2e2, 1.3e4, 2.8e6, 5.5e7", "r²SCAN+rVV10": "2.6e2, 2.4e4, 4.3e6, 7.6e7", "RPBE": "2.9e4, 1.0e6, 6.3e7, 6.1e8", "fastest_over_slowest": "2.3e2, 78, 22, 11"}, "descending by exchange": {"prefactor": "1.7e12, 1.7e12, 1.7e12, 1.7e12 (assumed to be that for hopping on the terrace, so these rates may be tenfold off or more)", "PBEsol": "6.5e-2, 3.2e1, 3.8e4, 1.9e6", "r²SCAN+rVV10": "4.7e0, 9.9e2, 4.4e5, 1.3e7", "RPBE": "4.2e-1, 1.4e2, 1.1e5, 4.4e6", "fastest_over_slowest": "72, 31, 11, 6.7"}}, "sites_and_saddles_in_PBEsol": {"terrace site": {"nearest_neighbours_A": "3 Rh at 2.56", "distance_beyond_the_edge's_row_A": -3.75, "height_over_the_edge's_row_A": 2.09, "most_displaced_atom_of_the_slab": "Rh, by 0.03 Å", "adatom's_Bader_charge_e": -0.03, "adatom's_Hirshfeld_moment_muB": 0.0, "change_in_the_work_function_eV": -0.29, "atoms_around_the_adatom_A": "Pd 0.00 0.00 0.00; Rh 0.00 -1.91 -1.70; Rh -1.36 0.38 -2.14; Rh 1.35 0.38 -2.14; Rh 2.67 -1.88 -1.70; Rh -2.67 -1.88 -1.70; Rh 0.00 2.66 -2.60"}, "saddle on the terrace": {"energy_over_the_terrace_site_eV": 0.133, "nearest_neighbours_A": "2 Rh at 2.49", "distance_beyond_the_edge's_row_A": -3.35, "height_over_the_edge's_row_A": 2.09, "most_displaced_atom_of_the_slab": "Rh, by 0.07 Å", "adatom's_Bader_charge_e": -0.03, "adatom's_Hirshfeld_moment_muB": 0.0, "change_in_the_work_function_eV": -0.28, "adatom's_rough_share_of_the_motion_along_the_path": 0.98, "atoms_around_the_adatom_A": "Pd 0.00 0.00 0.00; Rh 0.67 0.80 -2.26; Rh -0.73 -1.55 -1.81; Rh 1.95 -1.47 -1.75; Rh -2.00 0.75 -2.18; Rh 0.65 -3.71 -1.38; Rh 3.33 0.76 -2.22; Rh -3.37 -1.49 -1.78; Rh -0.69 3.05 -2.68"}, "site at the brink": {"energy_over_the_terrace_site_eV": 0.022, "nearest_neighbours_A": "3 Rh at 2.56", "distance_beyond_the_edge's_row_A": -1.46, "height_over_the_edge's_row_A": 2.07, "most_displaced_atom_of_the_slab": "Rh, by 0.03 Å", "adatom's_Bader_charge_e": -0.05, "adatom's_Hirshfeld_moment_muB": 0.0, "change_in_the_work_function_eV": -0.27, "atoms_around_the_adatom_A": "Pd 0.00 0.00 0.00; Rh 0.00 -1.87 -1.75; Rh -1.35 0.38 -2.14; Rh 1.35 0.38 -2.14; Rh 0.00 2.62 -2.57; Rh 2.67 -1.84 -1.73; Rh -2.67 -1.84 -1.73"}, "saddle of the descent by a hop": {"energy_over_the_terrace_site_eV": 0.622, "nearest_neighbours_A": "2 Rh at 2.47", "distance_beyond_the_edge's_row_A": 0.99, "height_over_the_edge's_row_A": 1.83, "most_displaced_atom_of_the_slab": "Rh, by 0.04 Å", "adatom's_Bader_charge_e": -0.04, "adatom's_Hirshfeld_moment_muB": 0.0, "change_in_the_work_function_eV": -0.23, "adatom's_rough_share_of_the_motion_along_the_path": 0.98, "atoms_around_the_adatom_A": "Pd 0.00 0.00 0.00; Rh 1.37 0.61 -1.96; Rh -1.37 0.61 -1.96; Rh 0.00 2.80 -2.37; Rh 1.34 -1.42 -3.63; Rh -1.34 -1.42 -3.63"}, "saddle of the descent by exchange": {"energy_over_the_terrace_site_eV": 0.815, "nearest_neighbours_A": "1 Rh at 2.45, 1 Rh at 2.53, 1 Rh at 2.69, 1 Rh at 2.72", "distance_beyond_the_edge's_row_A": -0.46, "height_over_the_edge's_row_A": 1.32, "most_displaced_atom_of_the_slab": "Rh, by 1.49 Å, with its neighbours 1 Rh at 2.36, 1 Rh at 2.40, 1 Pd at 2.45, 1 Rh at 2.72, 1 Rh at 2.76 Å", "adatom's_Bader_charge_e": -0.11, "adatom's_Hirshfeld_moment_muB": 0.0, "change_in_the_work_function_eV": -0.09, "adatom's_rough_share_of_the_motion_along_the_path": 0.33, "atoms_around_the_adatom_A": "Pd 0.00 0.00 0.00; Rh 1.10 -1.94 -1.02; Rh -1.09 1.58 -1.64; Rh 1.60 1.49 -1.57; Rh -2.36 -0.67 -1.17; Rh 3.13 -0.65 -1.14; Rh -1.05 -0.47 -3.38; Rh 1.59 -0.50 -3.32; Rh 0.20 -2.81 -3.01"}, "site at the step's foot": {"energy_over_the_terrace_site_eV": -0.962, "nearest_neighbours_A": "2 Rh at 2.59, 2 Rh at 2.67, 1 Rh at 2.70", "distance_beyond_the_edge's_row_A": 2.32, "height_over_the_edge's_row_A": 0.05, "most_displaced_atom_of_the_slab": "Rh, by 0.04 Å", "adatom's_Bader_charge_e": -0.07, "adatom's_Hirshfeld_moment_muB": 0.0, "change_in_the_work_function_eV": -0.08, "atoms_around_the_adatom_A": "Pd 0.00 0.00 0.00; Rh -1.37 0.23 -2.19; Rh 1.37 0.23 -2.19; Rh -1.34 2.26 -0.49; Rh 1.34 2.26 -0.49; Rh 0.00 -2.03 -1.77; Rh 0.00 2.50 -2.70; Rh -2.67 -2.02 -1.79; Rh 2.68 -2.02 -1.79"}, "saddle along the step's foot": {"energy_over_the_terrace_site_eV": -0.419, "nearest_neighbours_A": "1 Rh at 2.47, 1 Rh at 2.72, 2 Rh at 2.74", "distance_beyond_the_edge's_row_A": 2.78, "height_over_the_edge's_row_A": 0.01, "most_displaced_atom_of_the_slab": "Rh, by 0.14 Å", "adatom's_Bader_charge_e": -0.04, "adatom's_Hirshfeld_moment_muB": 0.0, "change_in_the_work_function_eV": -0.11, "adatom's_rough_share_of_the_motion_along_the_path": 0.97, "atoms_around_the_adatom_A": "Pd 0.00 0.00 0.00; Rh 0.00 0.72 -2.36; Rh 0.00 2.66 -0.57; Rh 1.33 -1.56 -1.82; Rh -1.33 -1.56 -1.82; Rh 2.68 0.69 -2.23; Rh -2.68 0.69 -2.23; Rh 2.67 2.70 -0.56; Rh -2.68 2.70 -0.56; Rh 0.00 -3.85 -1.40"}}, "clean_surface": {"work_function_eV": {"PBEsol": 5.1, "r²SCAN+rVV10": 5.03, "RPBE": 4.79}, "largest_Hirshfeld_moment_of_an_atom_muB": {"PBEsol": 0.0, "r²SCAN+rVV10": 0.74, "RPBE": 0.0}}, "free_atom": {"moment_muB": {"PBEsol": 0.0, "r²SCAN+rVV10": 0.0, "RPBE": 0.0}}, "notes_on_the_results": {"doubts": ["The clean slab is magnetic in r²SCAN+rVV10 (up to 0.74 μB on an atom), but not in PBEsol and RPBE. That magnetism may be an error of the functional, which its values then carry."]}, "run_times": ["r²SCAN+rVV10 relaxation of a bulk metal in the DFT code (1 atoms): 9 s on 8 vCPUs (AMD EPYC).", "r²SCAN+rVV10 relaxation of a clean slab (80 atoms): 2,381 s on 16 vCPUs (AMD EPYC).", "PBEsol relaxation of a bulk metal in the DFT code (1 atoms): 8 s on 8 vCPUs (AMD EPYC).", "PBEsol relaxation of a clean slab, 2 runs (80 atoms): 177 to 420 s each on 16 vCPUs (AMD EPYC).", "search for sites and paths on the learned potential PET-MAD-S v1.6.0 (81 atoms): 352 s on 8 vCPUs (AMD EPYC).", "PBEsol single points that steer the search in the DFT code, 7 runs (81 atoms): 14 to 19 s each on one H100.", "search for sites and paths on the learned potential PET-MAD-S v1.6.0, corrected to the DFT points so far, 3 runs (81 atoms): 158 to 472 s each on 8 vCPUs (AMD EPYC, Intel Xeon).", "PBEsol points that settle a minimum, and its search for lower states, in the DFT code, 4 runs (81 atoms): 29 to 39 s each on one H100.", "PBEsol points that settle a saddle, and its search for lower states, in the DFT code, 4 runs (81 atoms): 34 to 45 s each on one H100.", "PBEsol single point of a clean slab, with the search for lower states, in the DFT code (80 atoms): 501 s on 16 vCPUs (AMD EPYC).", "PBEsol states of a free atom in the DFT code (1 atoms): 14 s on 8 vCPUs (AMD EPYC).", "PBEsol single points for the adatom's vibrations in the DFT code, 6 runs (81 atoms): 20 to 23 s each on one H100.", "r²SCAN+rVV10 single point of a clean slab, with the search for lower states, in the DFT code (80 atoms): 631 s on 16 vCPUs (AMD EPYC).", "r²SCAN+rVV10 states of a free atom in the DFT code (1 atoms): 108 s on 8 vCPUs (AMD EPYC).", "r²SCAN+rVV10 points that settle a minimum, and its search for lower states, in the DFT code, 3 runs (81 atoms): 48 to 53 s each on one H100.", "r²SCAN+rVV10 points that settle a saddle, and its search for lower states, in the DFT code, 4 runs (81 atoms): 54 to 70 s each on one H100.", "RPBE relaxation of a bulk metal in the DFT code (1 atoms): 8 s on 8 vCPUs (AMD EPYC).", "RPBE relaxation of a clean slab, 2 runs (80 atoms): 194 to 525 s each on 16 vCPUs (AMD EPYC).", "RPBE single point of a clean slab, with the search for lower states, in the DFT code (80 atoms): 476 s on 16 vCPUs (AMD EPYC).", "RPBE states of a free atom in the DFT code (1 atoms): 18 s on 8 vCPUs (AMD EPYC).", "RPBE points that settle a minimum, and its search for lower states, in the DFT code, 3 runs (81 atoms): 32 to 35 s each on one H100.", "RPBE points that settle a saddle, and its search for lower states, in the DFT code, 4 runs (81 atoms): 37 to 56 s each on one H100."]}